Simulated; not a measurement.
{"formula": "Cs2Li2ZnF6", "space_group": "R-3m", "property": "electric field gradients and quadrupole couplings", "method": {"name": "r²SCAN", "program": "dft", "known_error": "These runs use's own PAW data, which differ from the ground state's."}, "notes": ["The gradients are for atoms at rest. Vzz is the tensor's principal value of largest size. A coupling is the size of eQVzz/h, for the isotope's tabulated quadrupole moment Q (Stone, IAEA, INDC(NDS)-0833, 2021).", "The remaining notes are on the crystal's structure and ground state.", "The gap of a halide in r²SCAN is typically 25 to 35% too narrow, by our tests."], "values": {"sites": {"Cs": {"Vzz_1e21_V_per_m2": 6.32, "asymmetry": 0.0, "isotope": "133Cs", "quadrupole_coupling_size_MHz": 0.524, "highest_NQR_line_MHz": 0.112}, "Li": {"Vzz_1e21_V_per_m2": 0.4, "asymmetry": 0.0, "isotope": "7Li", "quadrupole_coupling_size_MHz": 0.389, "highest_NQR_line_MHz": 0.195}, "Zn": {"Vzz_1e21_V_per_m2": 0.007, "asymmetry": 0.0, "Vzz_axis": "along c", "isotope": "67Zn", "quadrupole_coupling_size_MHz": 0.022, "highest_NQR_line_MHz": 0.007}, "F": {"Vzz_1e21_V_per_m2": 5.4, "asymmetry": 0.24}}}, "structure": {"cell": {"a": 5.973, "c": 17.138}, "sites": [["Cs", "6c", 0, 0, 0.2232], ["Li", "6c", 0, 0, 0.4059], ["Zn", "3a", 0, 0, 0], ["F", "18h", 0.1616, 0.8384, 0.0698]], "relaxed_in": "r²SCAN", "starting_structure": "a calculated one from the Alexandria database"}, "ground_state": {"method": "r²SCAN", "program": "dft", "energy_above_hull_meV_per_atom": 64, "magnetic_order": "none"}, "notes_on_the_results": {"notes": ["The remaining notes are on the crystal's structure and ground state.", "The crystal's relaxation began in space group C2/m with 11 atoms in the primitive cell, and ended within 0.03 Å of the higher symmetry of space group R-3m."]}, "run_times": {"this_property": ["r²SCAN single point with electric field gradients (11 atoms, 240 k-points): 9 s on 4 vCPUs (Intel Xeon)."]}}